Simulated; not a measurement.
{"what": "The passage of one In atom through monolayer 1T-PtSe₂ with one Se vacancy in the upper face.", "series": ["Metals through monolayer 1T-PtSe₂ with one Se vacancy in the upper face (the metal changes)", "In through openings in monolayer 1T-PtSe₂ (the opening changes)", "In through sheets with one chalcogen vacancy in the upper face (the sheet changes)"], "method": "Plane-wave PAW DFT in our DFT code, with a smooth cutoff about 570 eV, Gaussian smearing of 0.01 eV, a dipole correction and a search for lower electronic states at each minimum and top. Structures, and every value that names no other method, are from r²SCAN+rVV10 on Γ alone, at its own lattice constant. The values of HSE06+rVV10, rev-vdW-DF2, RPBE are single points at those structures, and not their own minima or saddles. HSE06's rVV10 has our DFT code's own fitted damping. RPBE has no dispersion. Each value under energies includes the change that r²SCAN+rVV10 gave on a Γ-centred 3×3 k-mesh. The periodic cell is neutral, with one guest, and the sheet free-standing, with no substrate, metal film or field. Energies are static, with no zero-point or thermal terms, and with collinear spin and no spin–orbit coupling.", "search": "The learned potential PET-MAD-S 1.6 proposed the structures: it dropped the atom on up to ten spots of each face (or of one, where they're alike) and put it at 16 random places in the sheet, all within 2.7 Å of the defect's middle, and relaxed 14 ways through, of which 1 had its minima relaxed in DFT. The minima and tops given here were then relaxed in r²SCAN+rVV10, with every atom free and the cell fixed, the tops by a climbing elastic band. The atom was also dropped into the widest channel in r²SCAN+rVV10 itself. The path is the lowest over all those hops, which may be joined through copies by symmetry. Hops that looked far lower than the highest weren't climbed. No search was made for a path on which one of the sheet's atoms goes on in the guest's place, so a lower route may exist. Bands were split at their relaxed dips, which then count as stops. The landings and the path were chosen on the coarser k-mesh. In choosing the deepest minimum, one more within 0.15 eV of the lowest was also compared on the finer one.", "lab_check": "The barriers are unchecked, as we found no measured one for a metal's passage through a known opening. Against related measurements, mostly on supported sheets or bulk crystals, r²SCAN+rVV10 missed two of our marks. Taking a top under the free atom's energy plus 0.3 eV as passable, it gave 4 of 5 reported outcomes (3 of them inferred with DFT's help), but not the only one that was blocked, Au at bilayer silica. For K on graphene it gave a binding 46% (0.46 eV) stronger, and a height just over 7% lower, than those on graphite, against marks of 25% and 7%. It met our marks on 6 bond lengths in graphene's holes (1.2% off on average; 4 are EXAFS fits of N-doped carbon powders) and on adatoms' sites and magnetism (5 of 6 right, but not Co's site).", "known_errors": "The search can miss a lower path or minimum. A second one, with other random starts and twice the effort, moved 5 of 58 random cases' barriers by over 0.1 eV: one down by 0.4 eV (53%), and four up by 8 to 14%. Another learned potential led DFT to a barrier over 0.1 eV lower in 2 of 27 (by 4 to 5%), and to such a deeper minimum in 1 of 28 (by 7% of its binding). Cells about twice as large moved 10 barriers by 0.05 eV on average (1.5% of their mean, but 45% of the smallest), and their binding energies by up to 7%, though the cases that depend most on the k-mesh weren't among them. In 4 cases VASP, on the same structures, differed by up to 0.02 eV in the barrier (at most 8%) and up to 0.13 eV in the binding energy (29% of that one).", "definitions": "A minimum counts if the guest has pulled none of the sheet's atoms from its place and lies within 3.5 Å of the defect's axis, or else only where no other was found. A landing is the lowest such one that an atom dropped from that side relaxed into, which can lie within the sheet, or at which the proposed paths stopped at over 1.8 Å from the middle on that side, if the way from there has the same top. A barrier is the path's top over that landing, so it leaves out the energy to get away again afterwards. The binding energy is the free atom's and the empty sheet's, less that of the deepest minimum that counts, which needn't lie on the path. A height is over the sheet's middle plane, as that lies about the atom. The solid metal is tetragonal In. Where the atom slides on from such a landing, over humps of under 0.1 eV, to a minimum that still lies over 0.2 Å on its side, that is the landing instead.", "doubts": ["Some of these results are doubtful; see the notes after them."], "empty_sheet": {"cell": "Pt16Se31", "unstrained_lattice_constant_A": 3.684, "faces_are_alike": false, "widest_straight_channel_radius_to_the_nuclei_A": 2.09, "cell_moment_muB": {"r²SCAN+rVV10": 0.0, "HSE06+rVV10": 0.0, "rev-vdW-DF2": 0.0, "RPBE": 0.0}, "highest_filled_and_lowest_empty_level_from_the_upper_vacuum_eV": {"r²SCAN+rVV10": [-5.75, -4.65], "HSE06+rVV10": [-5.93, -4.52]}, "about": "This is the lowest form that was found from starts near the plain cut. One whose atoms have hopped to other sites could be lower.", "largest_move_as_the_opening_relaxed_A": 0.09}, "free_atom_moment_muB": {"r²SCAN+rVV10": 1.0, "HSE06+rVV10": 1.0, "rev-vdW-DF2": 1.0, "RPBE": 1.0}, "outcome": "From above the atom can stop at a height of 2.2 Å, but a way that never rises more than 0.1 eV above that leads on to a minimum that is 0.10 eV lower, in r²SCAN+rVV10 on the coarser k-mesh, if the spin changes freely. So that minimum is taken as the landing. The highest hop stays outside the sheet, on one face, so the crossing itself is easier than the barrier. In r²SCAN+rVV10 the cell's moment is 3 μB at the upper landing and 1 at the top, so the barrier assumes that the spin changes freely on the way.", "energies": {"barrier_from_above_eV": {"r²SCAN+rVV10": 1.66, "HSE06+rVV10": 1.82, "rev-vdW-DF2": 1.29, "RPBE": 1.17}, "barrier_from_below_eV": {"r²SCAN+rVV10": 0.87, "HSE06+rVV10": 1.0, "rev-vdW-DF2": 0.85, "RPBE": 0.96}, "binding_energy_eV": {"r²SCAN+rVV10": 3.1, "HSE06+rVV10": 3.25, "rev-vdW-DF2": 2.54, "RPBE": 1.75}, "top_over_the_free_atom_eV": {"r²SCAN+rVV10": -1.44, "HSE06+rVV10": -1.43, "rev-vdW-DF2": -1.25, "RPBE": -0.58}, "deepest_minimum_over_the_solid_metal_eV": {"r²SCAN+rVV10": -0.46}, "top_over_the_solid_metal_eV": {"r²SCAN+rVV10": 1.21}, "deepest_minimum_over_an_adatom_on_the_perfect_sheet_eV": {"r²SCAN+rVV10": -1.37, "HSE06+rVV10": -1.53, "rev-vdW-DF2": -0.88, "RPBE": -0.66}, "top_over_an_adatom_on_the_perfect_sheet_eV": {"r²SCAN+rVV10": 0.29, "HSE06+rVV10": 0.29, "rev-vdW-DF2": 0.41, "RPBE": 0.52}}, "agreement": {"barrier_from_above": "The 4 functionals span 0.65 eV (39% of r²SCAN+rVV10's value), and agree on the sign.", "binding_energy": "The 4 functionals span 1.50 eV (48% of r²SCAN+rVV10's value), and agree on the sign.", "top_over_the_free_atom": "The 4 functionals span 0.86 eV (60% of r²SCAN+rVV10's value), and agree on the sign."}, "rates": {"about": "log₁₀ of the passages a second of an atom at the upper landing, by Arrhenius's law with an assumed, and not calculated, attempt frequency of 10¹³ per second. It leaves out getting away on the far side, and the atom's leaving by easier ways.", "at_100_C": {"r²SCAN+rVV10": -9.4, "HSE06+rVV10": -11.6, "rev-vdW-DF2": -4.4, "RPBE": -2.8, "spread_in_decades": 8.8}, "at_400_C": {"r²SCAN+rVV10": 0.6, "HSE06+rVV10": -0.6, "rev-vdW-DF2": 3.3, "RPBE": 4.2, "spread_in_decades": 4.9}}, "landing_from_above": {"height_A": 1.71, "nearest_neighbours_A": {"Pt": [2.74, 2.74, 2.74]}, "guest_hirshfeld_moment_muB": 0.57, "guest_bader_charge_e": 0.71, "largest_move_of_a_sheet_atom_A": 0.14, "cell_moment_muB": {"r²SCAN+rVV10": 3.0, "HSE06+rVV10": 3.0, "rev-vdW-DF2": 3.0, "RPBE": 3.0}, "highest_filled_and_lowest_empty_level_from_the_upper_vacuum_eV": {"r²SCAN+rVV10": [-5.41, -4.71], "HSE06+rVV10": [-5.71, -4.56]}}, "landing_from_below": {"height_A": -3.2, "nearest_neighbours_A": {"Se": [2.93, 2.94, 2.95], "Pt": [3.2]}, "guest_hirshfeld_moment_muB": 0.0, "guest_bader_charge_e": 0.64, "largest_move_of_a_sheet_atom_A": 0.37, "cell_moment_muB": {"r²SCAN+rVV10": 1.0, "HSE06+rVV10": 1.0, "rev-vdW-DF2": 1.0, "RPBE": 1.0}, "highest_filled_and_lowest_empty_level_from_the_upper_vacuum_eV": {"r²SCAN+rVV10": [-5.17, -4.79], "HSE06+rVV10": [-5.41, -4.73]}}, "top_of_the_path": {"height_A": -2.2, "nearest_neighbours_A": {"Se": [2.59, 2.64, 2.72], "Pt": [2.68]}, "guest_hirshfeld_moment_muB": 0.26, "guest_bader_charge_e": 0.86, "sheet_bonds_opened": ["Pt–Se from 2.47 to 3.14 Å", "Pt–Se from 2.52 to 3.94 Å"], "largest_move_of_a_sheet_atom_A": 0.78, "cell_moment_muB": {"r²SCAN+rVV10": 1.0, "HSE06+rVV10": 1.0, "rev-vdW-DF2": 1.0, "RPBE": 1.0}, "highest_filled_and_lowest_empty_level_from_the_upper_vacuum_eV": {"r²SCAN+rVV10": [-5.15, -4.92], "HSE06+rVV10": [-5.28, -4.83]}, "energy_of_bending_the_sheet_alone_eV": 2.76}, "path": {"about": "From above to below, in r²SCAN+rVV10, without the finer mesh. Energies count from the landing from above, and the images' include the smearing's entropy.", "steps": [{"minimum_eV": 0.0, "height_A": 1.71, "nearest_neighbours_A": {"Pt": [2.74, 2.74, 2.74]}}, {"hop": "climbed", "top_eV": 1.29, "images_height_A": [1.71, 1.05, 0.59, 0.26, 0.2], "images_eV": [0.0, 0.77, 1.29, 0.98, 0.71], "images_cell_moment_muB": [3.0, 1.0, 1.0, 1.0, 1.0]}, {"minimum_eV": 0.71, "height_A": 0.2, "nearest_neighbours_A": {"Pt": [2.53, 2.74, 2.74], "Se": [2.66, 2.66]}}, {"hop": "climbed", "top_eV": 1.1, "images_height_A": [0.2, -0.13, -0.33, -0.48, -0.63], "images_eV": [0.71, 0.82, 1.1, 0.93, 0.86], "images_cell_moment_muB": [1.0, 1.0, 1.0, 1.0, 1.0]}, {"minimum_eV": 0.86, "height_A": -0.63, "nearest_neighbours_A": {"Pt": [2.53], "Se": [2.57, 2.57, 2.62]}}, {"hop": "climbed", "top_eV": 0.95, "images_height_A": [-0.63, -0.71, -0.98, -1.7, -1.59], "images_eV": [0.86, 0.95, 0.89, 0.74, 0.53], "images_cell_moment_muB": [1.0, 1.0, 1.0, 1.0, 1.0]}, {"minimum_eV": 0.53, "height_A": -1.59, "nearest_neighbours_A": {"Pt": [2.56], "Se": [2.57, 2.6, 2.6]}}, {"hop": "climbed", "top_eV": 1.32, "images_height_A": [-1.59, -1.81, -2.2, -2.7, -3.2], "images_eV": [0.53, 0.76, 1.32, 0.87, 0.5], "images_cell_moment_muB": [1.0, 1.0, 1.0, 1.0, 1.0]}, {"minimum_eV": 0.5, "height_A": -3.2, "nearest_neighbours_A": {"Se": [2.93, 2.94, 2.95], "Pt": [3.2]}}], "crosses_this_far_from_the_axis_A": 1.1}, "structures": {"about": "Cartesian positions in Å, from r²SCAN+rVV10, of the guest and of 24 of the sheet's atoms about its way.", "cell": [[14.737, 0.0, 0.0], [-7.368, 12.763, 0.0], [0.0, 0.0, 17.0]], "empty": ["Pt -1.81 1.04 -0.08", "Se -1.84 -1.06 -1.37", "Pt -3.67 4.24 0.03", "Se -1.80 3.12 1.31", "Se -3.71 2.14 -1.32", "Pt 0.00 -2.09 -0.08", "Se 1.81 -3.12 1.31", "Se 0.00 -4.29 -1.31", "Pt 1.81 1.04 -0.08", "Se 3.61 0.00 1.31", "Se 1.84 -1.06 -1.37", "Pt 0.00 4.24 -0.02", "Se 1.80 3.13 1.31", "Se 0.00 2.12 -1.37", "Se -1.85 5.31 -1.32", "Pt 3.67 -2.12 -0.02", "Se 3.71 2.14 -1.32", "Pt -5.50 1.06 0.03", "Se -3.61 0.00 1.31", "Se -5.52 -1.05 -1.32", "Se -5.51 3.18 1.37", "Pt -3.67 -2.12 -0.02", "Se -1.81 -3.12 1.31", "Se -3.67 -4.26 -1.32"], "landing_from_above": ["In 0.00 0.00 1.74", "Pt -1.86 1.07 0.03", "Se -1.81 -1.05 -1.27", "Pt -3.69 4.25 -0.01", "Se -1.85 3.19 1.34", "Se -3.80 2.20 -1.41", "Pt 0.00 -2.14 0.03", "Se 1.84 -3.20 1.34", "Se 0.00 -4.39 -1.41", "Pt 1.86 1.07 0.03", "Se 3.69 0.00 1.34", "Se 1.81 -1.05 -1.27", "Pt 0.00 4.25 0.01", "Se 1.85 3.19 1.34", "Se 0.00 2.10 -1.27", "Se -1.84 5.31 -1.32", "Pt 3.68 -2.13 0.01", "Se 3.80 2.20 -1.41", "Pt -5.53 1.07 -0.01", "Se -3.69 0.00 1.34", "Se -5.52 -1.06 -1.32", "Se -5.53 3.19 1.32", "Pt -3.68 -2.13 0.01", "Se -1.84 -3.20 1.34", "Se -3.68 -4.25 -1.32"], "landing_from_below": ["In -1.94 1.12 -3.27", "Pt -1.80 1.04 -0.07", "Se -1.81 -1.09 -1.33", "Pt -3.69 4.26 -0.02", "Se -1.85 3.12 1.26", "Se -3.97 2.29 -1.53", "Pt 0.04 -2.12 -0.06", "Se 1.82 -3.14 1.33", "Se 0.01 -4.33 -1.32", "Pt 1.86 1.03 -0.05", "Se 3.63 -0.01 1.34", "Se 1.86 -1.07 -1.34", "Pt 0.00 4.25 -0.01", "Se 1.80 3.13 1.33", "Se 0.05 2.11 -1.33", "Se -1.84 5.32 -1.33", "Pt 3.69 -2.13 0.01", "Se 3.74 2.15 -1.31", "Pt -5.53 1.06 -0.02", "Se -3.62 0.04 1.26", "Se -5.53 -1.07 -1.33", "Se -5.52 3.19 1.32", "Pt -3.68 -2.12 -0.01", "Se -1.80 -3.13 1.32", "Se -3.68 -4.26 -1.31"], "top_of_the_path": ["In -2.12 1.07 -2.27", "Pt -1.31 0.83 0.28", "Se -1.87 -1.51 -1.74", "Pt -3.71 4.25 -0.12", "Se -1.87 3.02 1.14", "Se -4.26 2.44 -1.78", "Pt -0.02 -2.00 -0.11", "Se 1.74 -3.05 1.32", "Se 0.01 -4.33 -1.31", "Pt 1.85 1.02 0.02", "Se 3.63 -0.03 1.41", "Se 1.87 -1.02 -1.33", "Pt -0.03 4.24 0.00", "Se 1.77 3.14 1.39", "Se 0.21 2.17 -1.41", "Se -1.83 5.34 -1.37", "Pt 3.67 -2.11 0.04", "Se 3.74 2.13 -1.21", "Pt -5.50 1.09 -0.07", "Se -3.47 0.02 1.17", "Se -5.55 -1.06 -1.37", "Se -5.50 3.19 1.28", "Pt -3.69 -2.12 -0.10", "Se -1.82 -3.08 1.27", "Se -3.71 -4.30 -1.31"]}, "notes_on_the_results": {"doubts": ["The finer k-mesh moved r²SCAN+rVV10's binding energy from 2.84 to 3.10 eV, so it probably depends on the cell's size too.", "The finer k-mesh moved r²SCAN+rVV10's barrier from 1.31 to 1.66 eV, so it probably depends on the cell's size too."]}, "run_times": ["relaxation with r²SCAN+rVV10 in our DFT code (3 atoms): 9 s on 8 vCPUs (AMD EPYC).", "starting structures, relaxed by the learned potential PET-MAD-S 1.6 (47 atoms): 26 s on 4 vCPUs (AMD EPYC).", "r²SCAN+rVV10 relaxations in our DFT code, with searches for lower electronic states, 24 runs (47 to 48 atoms): 102 to 855 s each on 16 vCPUs (AMD EPYC, Intel Xeon).", "a search for resting places and paths, by the learned potential PET-MAD-S 1.6 (48 atoms): 621 s on 8 vCPUs (AMD EPYC).", "r²SCAN+rVV10 climbing elastic band in our DFT code, with a search for lower electronic states at its top, 5 runs (48 atoms): 679 to 1,400 s each on 16 vCPUs (AMD EPYC, Intel Xeon).", "single points in our DFT code, with searches for lower electronic states, by r²SCAN+rVV10, rev-vdW-DF2, RPBE, 6 runs (1 to 48 atoms): 308 to 2,586 s each on 16 vCPUs (AMD EPYC, Intel Xeon).", "HSE06+rVV10 single point in our DFT code, started from r²SCAN+rVV10's, with searches for lower electronic states, 5 runs (1 to 48 atoms): 29 to 59 s each on one H200.", "single points in our DFT code, with searches for lower electronic states, by r²SCAN+rVV10 (47 atoms): 226 s on 16 vCPUs (AMD EPYC).", "r²SCAN+rVV10 relaxation of the solid metal in our DFT code (1 atoms): 37 s on 8 vCPUs (AMD EPYC)."]}